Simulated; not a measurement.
{"formula": "C10H9Mo2N3O8", "space_group": "P-1", "property": "relaxed structure and formation energy", "method": {"name": "r²SCAN+rVV10", "program": "dft", "known_error": "On molecular and organic crystals with hydrogen in our tests, none with a Hubbard U, it put 14 formation energies 0.1 eV per atom below their measured enthalpies, and made volumes 5% too small, on average. Its competing phases and elements may have used any of our builds. Put on one zero, their energies agreed within 0.13 meV per atom in nine of ten, but about one magnetic run in fifty ended in another state."}, "notes": ["The hull is built from a list of measured and predicted phases of these elements, in the same method. Most of those were relaxed by a learned potential and then loosely by DFT, which in a few left the potential's cell as it was.", "In our tests the cohesive energies of 22 transition metals missed by 0.4 eV per atom on average, and a compound carries its elements' errors in proportion.", "The formation energy leaves out zero-point energy, which matters with so much hydrogen, and in our tests those of compounds rich in N–H bonds lay 0.06 to 0.19 eV per atom below their measured enthalpies.", "An organic compound can lie far above the hull and still keep, since its bonds change only over high barriers.", "The groups are judged by their atoms' distances, and leave out bonds to metals.", "A label such as Mo1 counts that element's sites, in the structure's order.", "The formation energy is relative to bcc Mo, graphite, O₂ molecules, N₂ molecules and H₂ molecules.", "Our list of phases has no other structure of this formula, so none was compared.", "The gap in r²SCAN+rVV10 is typically 20 to 30% too narrow, by our tests."], "caution": "Some of these results are doubtful; see the notes after them.", "values": {"formation_energy_eV_per_atom": -0.652, "energy_above_hull_meV_per_atom": 199, "cohesive_energy_eV_per_atom": 5.26, "band_gap_eV": 2.76, "gap_is_direct": false, "least_direct_gap_eV": 2.86, "density_g_per_cm3": 2.43, "volume_Å3_per_atom": 10.48, "magnetic_order": "none", "covalent_groups_of_non_metals_per_formula_unit": {"C10H9N3O2": 1}, "dimensions_of_bonding": 1, "is_polar": false, "nearest_neighbours_Å": {"N–H": 1.03, "C–H": 1.08, "C–O": 1.25, "N–N": 1.33, "C–N": 1.34, "Mo–O": 1.7}, "neighbours": {"Mo1 and Mo2": "6 O (2 at 1.70 to 1.71, 2 at 1.94 to 1.96 and 2 at 2.21 to 2.35 Å, the nearest two 104° apart) [MoO₆ octahedron, uneven bonds, angles 72 to 105°]", "C1, C3, C4 and C8": "1 H at 1.08 Å and 2 C at 1.37 to 1.41 Å (C–C–C 104 to 120°)", "C2 and C9": "1 H at 1.08 Å, 1 N at 1.34 to 1.36 Å and 1 C at 1.37 to 1.38 Å (N–C–C 107 to 120°)", "C5 and C6": "1 N at 1.34 to 1.35 Å and 2 C at 1.39 to 1.44 Å", "C7": "2 O at 1.25 and 1.26 Å (126° apart) and 1 C at 1.52 Å", "C10": "2 H at 1.09 Å (107° apart), 1 N at 1.45 Å and 1 C at 1.52 Å (N–C–C 114°)", "O1, O2, O7 and O8": "1 Mo at 1.70 to 1.71 Å", "O3 and O5": "3 Mo (2 at 1.94 to 1.96 and 1 at 2.31 to 2.35 Å, the nearest two 141 to 145° apart)", "O4 and O6": "1 C at 1.25 to 1.26 Å and 1 Mo at 2.21 to 2.27 Å (C–O–Mo 131°)", "N1": "1 H at 1.03 Å and 2 C at 1.34 and 1.35 Å (C–N–C 124°)", "N2": "1 N at 1.33 Å and 1 C at 1.34 Å (N–N–C 105°)", "N3": "1 N at 1.33 Å and 2 C at 1.36 and 1.45 Å", "H1, H2, H3, H5, H6, H7, H8 and H9": "1 C at 1.08 to 1.09 Å", "H4": "1 N at 1.03 Å, facing 1 O at 1.85 Å (N–H···O 142°)"}, "shortest_distances_of_other_pairs_Å": {"Mo–Mo": 3.42}, "lowest_mixture_of_other_formulas": [{"formula": "NH4CH2O2N", "space_group": "Ibam", "share_of_atoms": 0.301, "formation_energy_eV_per_atom": -0.731, "structure_is_from": "the Materials Project"}, {"formula": "C", "share_of_atoms": 0.262}, {"formula": "NH4HCO3", "space_group": "Pccn", "share_of_atoms": 0.234, "formation_energy_eV_per_atom": -0.965, "structure_is_from": "the Materials Project"}, {"formula": "MoO2", "space_group": "P2_1/c", "share_of_atoms": 0.188, "formation_energy_eV_per_atom": -2.156, "structure_is_from": "the Materials Project"}, {"formula": "N2", "space_group": "P4_2/mnm", "share_of_atoms": 0.016, "formation_energy_eV_per_atom": -0.047, "structure_is_from": "the Materials Project"}], "energy_above_that_mixture_meV_per_atom": 199}, "structure": {"cell": {"a": 7.308, "b": 8.404, "c": 11.225, "alpha": 99.03, "beta": 93.69, "gamma": 98.53}, "sites": [["Mo", "2i", 0.0909, 0.3803, 0.3876], ["Mo", "2i", 0.4002, 0.5665, 0.6283], ["C", "2i", 0.124, 0.2748, 0.8324], ["C", "2i", 0.1396, 0.3065, 0.9567], ["C", "2i", 0.1595, 0.1239, 0.7751], ["C", "2i", 0.2114, 1.0108, 0.8427], ["C", "2i", 0.2247, 0.0475, 0.9687], ["C", "2i", 0.2714, 0.9408, 0.051], ["C", "2i", 0.3004, 0.7524, 0.412], ["C", "2i", 0.3195, 0.783, 0.0279], ["C", "2i", 0.3516, 0.7442, 0.1412], ["C", "2i", 0.3571, 0.9013, 0.3538], ["O", "2i", 0.0305, 0.199, 0.4352], ["O", "2i", 0.0717, 0.3313, 0.2331], ["O", "2i", 0.1321, 0.5246, 0.5824], ["O", "2i", 0.1817, 0.6388, 0.3551], ["O", "2i", 0.3561, 0.4121, 0.4326], ["O", "2i", 0.3785, 0.7586, 0.5165], ["O", "2i", 0.4091, 0.3873, 0.68], ["O", "2i", 0.424, 0.7079, 0.7564], ["N", "2i", 0.1883, 0.1944, 0.0202], ["N", "2i", 0.2724, 0.9935, 0.1701], ["N", "2i", 0.3212, 0.873, 0.2229], ["H", "2i", 0.081, 0.3631, 0.7808], ["H", "2i", 0.114, 0.4181, 1.0108], ["H", "2i", 0.1451, 0.095, 0.677], ["H", "2i", 0.1875, 0.2188, 0.1128], ["H", "2i", 0.2415, 0.8942, 0.7999], ["H", "2i", 0.2799, 0.9976, 0.3895], ["H", "2i", 0.333, 0.7115, 0.9412], ["H", "2i", 0.396, 0.6392, 0.171], ["H", "2i", 0.5044, 0.9468, 0.3792]], "relaxed_in": "r²SCAN+rVV10", "before_relaxation": {"source": "a measured one from the Crystallography Open Database", "space_group": "P-1", "cell": {"a": 7.402, "b": 8.516, "c": 11.25, "alpha": 99.07, "beta": 93.72, "gamma": 97.95}, "sites": [["Mo", "2i", 0.0938, 0.3887, 0.392], ["Mo", "2i", 0.3997, 0.5689, 0.623], ["C", "2i", 0.137, 0.238, 0.8], ["C", "2i", 0.144, 0.298, 0.922], ["C", "2i", 0.17, 0.08, 0.761], ["C", "2i", 0.209, 0.983, 0.844], ["C", "2i", 0.217, 0.043, 0.966], ["C", "2i", 0.263, 0.936, 0.05], ["C", "2i", 0.303, 0.75, 0.42], ["C", "2i", 0.331, 0.787, 0.022], ["C", "2i", 0.349, 0.738, 0.133], ["C", "2i", 0.353, 0.882, 0.345], ["O", "2i", 0.032, 0.2077, 0.433], ["O", "2i", 0.097, 0.332, 0.2424], ["O", "2i", 0.135, 0.527, 0.585], ["O", "2i", 0.18, 0.639, 0.371], ["O", "2i", 0.354, 0.415, 0.421], ["O", "2i", 0.384, 0.752, 0.52], ["O", "2i", 0.417, 0.41, 0.6984], ["O", "2i", 0.44, 0.701, 0.7535], ["N", "2i", 0.184, 0.201, 0.005], ["N", "2i", 0.262, 0.985, 0.169], ["N", "2i", 0.312, 0.859, 0.216], ["H", "2i", 0.1101, 0.3036, 0.7413], ["H", "2i", 0.1219, 0.4058, 0.9485], ["H", "2i", 0.1649, 0.0388, 0.6759], ["H", "2i", 0.1882, 0.2391, 0.0846], ["H", "2i", 0.2316, 0.8747, 0.8173], ["H", "2i", 0.2974, 0.9718, 0.3787], ["H", "2i", 0.3591, 0.735, 0.9452], ["H", "2i", 0.3813, 0.6367, 0.1468], ["H", "2i", 0.4833, 0.9143, 0.3604]]}}, "measured": ["Measured at 298 K: a = 7.402 Å, b = 8.516 Å, c = 11.250 Å, α = 99.07°, β = 93.72° and γ = 97.95° (Inorganic Chemistry, 2012; COD 4329973). The relaxed volume is 2.9% smaller. In the measured cell, the relaxed fractional coordinates put the farthest atom 0.70 Å from its measured place. One C atom's nearest N in the measured crystal lies at 1.41 Å, and in the relaxed one those two lie 1.35 Å apart. Either the calculation or the measurement may be at fault, since published coordinates are often much less sure than the cell."], "notes_on_the_results": {"notes": ["DFT reaches this structure both by itself and after a learned potential has taken the relaxation's first steps. No distortion of lower symmetry was looked for, except any that an order of spins or orbitals brings, so the crystal may be unstable against one.", "The crystal's relaxation moved far from the starting structure.", "Through its 6 O, each Mo shares edges with 2 Mo, and corners with 2 Mo (Mo–O–Mo 141 to 145°). That count leaves out C and N.", "The strongest bonds, judged by their lengths, form chains, and the shortest contact between those is O–H at 1.85 Å. Between atoms other than H it is O–N at 2.73 Å.", "No moments survive from a start with parallel spins.", "The band gap is indirect, from the zone-boundary point k = (0.5, −0.5, 0) to Γ. The least direct gap lies at a point near k = (0.43, 0.39, 0). Here k is in the reciprocal axes of the conventional cell."]}, "run_times": {"relaxation_and_ground_state": ["The learned potential PET-MAD, first guess at the structure, which DFT may not use (64 atoms): 35 s on 4 vCPUs (AMD EPYC).", "r²SCAN+rVV10 single point, 2 runs (64 atoms, 18 k-points, spin-polarised): 22 to 23 s each on 16 vCPUs (AMD EPYC).", "r²SCAN+rVV10 relaxation, 3 runs (64 atoms): from 37 s (72 k-points, 2 steps) to 56 s (18 k-points, 14 steps) on 16 vCPUs (AMD EPYC), summing to 2.2 min.", "r²SCAN+rVV10 single point with band energies, 3 runs (64 atoms, 18 k-points): from 18 s (bands at 31 k-points) to 43 s (bands at 95 k-points) on 16 vCPUs (AMD EPYC), summing to 82 s.", "Together these used 72 vCPU-minutes."]}}